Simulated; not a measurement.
{"reaction": "MoCp2H2 → MoCp2H + H", "what": "Loss of H from bis(cyclopentadienyl)dihydridomolybdenum as a radical, in the gas", "ligands": {"Cp": "cyclopentadienyl"}, "about": "Each species is calculated as one uncharged molecule in vacuum, in its lowest form found, whatever its form in a real solid, liquid or vapour. Molecules are chosen to fill series, and some have never been made.", "series": ["Loss of H from MCp2H2 as a radical, in the gas", "Loss of H from MoH2Z2 as a radical, in the gas"], "method": {"program": "The DFT code, in Gaussian basis sets, with all electrons and scalar relativity (X2C).", "structures": "Shapes, conformers and spins were searched with the learned potential OrbMol-v2. The lowest few of each spin were then relaxed in PBE0-D3(BJ), which also gave the harmonic vibrations. That used x2c-TZVPPall on C and H, and the energies' basis on other atoms.", "energies": "Single points on those structures, each with a search for lower electronic states, in x2c-TZVPPall (quadruple zeta from K on) with added diffuse functions, and with no counterpoise correction. Open shells are unrestricted, and so is a singlet where that lowers it. Each species has the spin that is lowest in ωB97M-V, which is the main method. ωB97M(2) is a double hybrid. Its second-order term can fail badly for a partly filled d shell, above all in the first row.", "CCSD(T)": "On restricted Hartree–Fock orbitals, in x2c-TZVPPall, plus MP2's change on going to x2c-QZVPPall with added diffuse functions. Hf to Hg instead have cc-pwCVTZ-PP and cc-pwCVQZ-PP, with core potentials. The valence is correlated, with any shells just under it, and the rest is frozen. It isn't extrapolated to a complete basis.", "thermal_terms": "An ideal gas at 1 bar, of rigid rotors with PBE0-D3(BJ)'s unscaled harmonic vibrations. The entropy of modes under about 100 cm⁻¹ is damped by Grimme's formula. Only one conformer counts, so entropies and free energies of floppy molecules are rough. All the methods share these terms, and the spin–orbit shift.", "charges_and_bond_orders": "Intrinsic charges and spin populations come from the DFT code's own form of intrinsic atomic orbitals, and bond orders are Wiberg–Mayer indices in similar orbitals.", "spin_orbit_coupling": "Its shift is that of self-consistent two-component PBE0, in a triple-zeta basis with spin–orbit core potentials on heavy atoms. A light degenerate radical has its first-order lowering instead, and a free F, Cl or Br atom has its hydride's shift plus that lowering (an atom's from the DFT code's built-in PBE atom)."}, "check_against_measurements": "This reaction counts as unchecked, as the check had too few cases like it. On 30 measured transition metals' bond enthalpies (nearly all to F, Cl or methyl, and none of them to Zr or Hf), ωB97M-V is off by a mean of 18 kJ/mol (4.8%), and passes the marks that were set beforehand.", "check_of_the_search": "Of 139 random reactions that were searched again, with 2.5 times the effort and other random starts, 0 of 263 species and 2 of 32 saddles came out over 4 kJ/mol lower. The largest fall in a barrier was 41 kJ/mol (13%). The reaction enthalpies moved by a mean of 0.1 kJ/mol (0.04%). That leaves out 1 whose repeat hadn't ended.", "products_less_reactants": {"enthalpy_at_298_K_kJ_per_mol": {"ωB97M-V": 275.5, "PBE0-D3(BJ)": 269.0, "r²SCAN-D4": 276.2, "ωB97M(2)": 290.4, "CCSD(T)": 288.7}, "agreement": "The 5 values agree on its sign. They span 21 kJ/mol, or 8% of ωB97M-V's.", "its_parts_kJ_per_mol": {"ωB97M-V electronic energy": 293.6, "spin–orbit shift": -0.1, "PBE0-D3(BJ) zero-point energy": -24.6, "heating to 298 K": 6.6}, "PBE0-D3(BJ)_entropy_at_298_K_J_per_mol_K": 124, "ωB97M-V_Gibbs_energy_at_1_bar_kJ_per_mol": {"298 K": 238, "500 K": 213, "700 K": 187}, "D3(BJ)_dispersion's_part_of_PBE0's_value_kJ_per_mol": 5.2}, "the_broken_bond_in_PBE0-D3(BJ)": {"ligand": "H", "distances_Å": {"Mo–H": 1.675}, "bond_order": 0.76, "relaxed_force_constant_N_per_m": 215, "ligand's_intrinsic_charge_e": -0.12, "ligand's_Bader_charge_e": -0.26, "electronic_energy_to_part_the_unrelaxed_fragments_kJ_per_mol": 296, "their_relaxation_afterwards_kJ_per_mol": {"the rest": -9, "the ligand": 0}}, "ceilings_on_the_rate": {"method": "A rough ceiling, as no path was searched: the equilibrium constant, times the rate at which the two products would rejoin if every collision of hard spheres 5 Å across did so, and at most kT/h. A barrier to rejoining, a change of spin or the need to line up makes the real rate lower, perhaps by powers of ten. It's the forward rate alone, in the high-pressure limit, so a small molecule at a reactor's pressure can be far slower, and a surface far faster. The rates aren't checked against measurements, and an error of 10 kJ/mol changes one 8-fold at 300 °C. The methods share their entropies, whose error can be tenfold too, and isn't in the spread.", "200 °C": {"log10_of_the_rate_per_s": {"ωB97M-V": -13.3, "PBE0-D3(BJ)": -12.6, "r²SCAN-D4": -13.4, "ωB97M(2)": -15.0, "CCSD(T)": -14.8}, "spread_across_methods_in_powers_of_ten": 2.4, "in_ωB97M-V": {"set_by": "the products' parting", "ΔH_kJ_per_mol": 278, "log10_of_the_prefactor_of_exp(−ΔH/RT)_per_s": 17.4}}, "300 °C": {"log10_of_the_rate_per_s": {"ωB97M-V": -8.0, "PBE0-D3(BJ)": -7.4, "r²SCAN-D4": -8.1, "ωB97M(2)": -9.4, "CCSD(T)": -9.2}, "spread_across_methods_in_powers_of_ten": 1.9, "in_ωB97M-V": {"set_by": "the products' parting", "ΔH_kJ_per_mol": 279, "log10_of_the_prefactor_of_exp(−ΔH/RT)_per_s": 17.4}}, "400 °C": {"log10_of_the_rate_per_s": {"ωB97M-V": -4.3, "PBE0-D3(BJ)": -3.8, "r²SCAN-D4": -4.4, "ωB97M(2)": -5.5, "CCSD(T)": -5.3}, "spread_across_methods_in_powers_of_ten": 1.7, "in_ωB97M-V": {"set_by": "the products' parting", "ΔH_kJ_per_mol": 280, "log10_of_the_prefactor_of_exp(−ΔH/RT)_per_s": 17.4}}}, "species": [{"species": "MoCp2H2", "name": "bis(cyclopentadienyl)dihydridomolybdenum", "formula": "C10H12Mo", "spin": "singlet", "spins_tried": ["singlet", "triplet"], "starts_relaxed": {"by the learned potential": 38, "by DFT, until clearly higher": 2}, "in_PBE0-D3(BJ)": {"bonds_to_the_centre": [{"ligand": "Cp", "count": 2, "binds": "by 5 of its 5 possible donor atoms", "distances_Å": {"Mo–C": [2.227, 2.267, 2.267, 2.317, 2.317]}, "sum_of_those_bonds'_orders": 1.72, "ligand's_intrinsic_charge_e": -0.21}, {"ligand": "H", "count": 2, "distances_Å": {"Mo–H": 1.675}, "bond_order": 0.76, "relaxed_force_constant_N_per_m": 215, "ligand's_intrinsic_charge_e": -0.12}], "angles_degrees": {"Cp–Mo–Cp": [153], "Cp–Mo–H": [100, 101], "H–Mo–H": [75]}, "centre's_charge_e": {"intrinsic": 0.64, "Bader": 1.28}, "dipole_moment_D": 1.26, "highest_filled_level_eV": -4.93, "orbital_gap_eV": 4.6, "zero_point_energy_kJ_per_mol": 487.4, "entropy_at_298_K_J_per_mol_K": 386, "strongest_harmonic_infrared_bands_[cm⁻¹,km/mol]": [[775, 93], [819, 45], [1035, 20], [1933, 33], [1954, 54]], "atoms_Å": "Mo 0.000 0.000 0.000; C -1.626 1.579 -0.051; C -1.575 0.971 1.240; C -0.318 1.282 1.842; C 0.394 2.089 0.920; C -0.402 2.270 -0.232; H -2.453 1.563 -0.741; H -2.366 0.399 1.697; H 0.013 1.003 2.828; H 1.384 2.489 1.068; H -0.120 2.830 -1.108; C -1.002 -1.951 0.388; C 0.339 -2.066 0.867; C 1.191 -1.969 -0.262; C 0.396 -1.791 -1.415; C -0.968 -1.774 -1.028; H -1.892 -2.018 0.992; H 0.650 -2.244 1.882; H 2.267 -2.012 -0.242; H 0.765 -1.675 -2.420; H -1.814 -1.693 -1.690; H 0.492 0.536 -1.509; H 1.643 0.276 0.162"}}, {"species": "MoCp2H", "name": "bis(cyclopentadienyl)hydridomolybdenum", "formula": "C10H11Mo", "spin": "doublet", "⟨S²⟩_in_ωB97M-V": 0.754, "spins_tried": ["doublet", "quartet"], "starts_relaxed": {"by the learned potential": 38, "by DFT, until clearly higher": 2}, "in_PBE0-D3(BJ)": {"bonds_to_the_centre": [{"ligand": "Cp", "count": 2, "binds": "by 5 of its 5 possible donor atoms", "distances_Å": {"Mo–C": [2.23, 2.231, 2.306, 2.308, 2.344]}, "sum_of_those_bonds'_orders": 1.69, "ligand's_intrinsic_charge_e": -0.3}, {"ligand": "H", "count": 1, "distances_Å": {"Mo–H": 1.678}, "bond_order": 0.79, "relaxed_force_constant_N_per_m": 209, "ligand's_intrinsic_charge_e": -0.13}], "angles_degrees": {"Cp–Mo–Cp": [162], "Cp–Mo–H": [99]}, "centre's_charge_e": {"intrinsic": 0.73, "Bader": 1.23}, "centre's_intrinsic_spin_population": 1.03, "dipole_moment_D": 0.78, "highest_filled_level_eV": -4.74, "orbital_gap_eV": 3.15, "zero_point_energy_kJ_per_mol": 462.8, "entropy_at_298_K_J_per_mol_K": 396, "strongest_harmonic_infrared_bands_[cm⁻¹,km/mol]": [[240, 31], [779, 81], [821, 46], [1019, 63], [1921, 52]], "atoms_Å": "Mo 0.000 0.000 0.000; C 0.748 0.964 1.866; C 1.668 1.347 0.848; C 2.306 0.177 0.378; C 1.806 -0.934 1.092; C 0.833 -0.458 2.018; H 0.141 1.632 2.457; H 1.845 2.348 0.490; H 3.046 0.137 -0.405; H 2.106 -1.961 0.952; H 0.303 -1.054 2.743; C -2.054 -0.827 0.266; C -1.591 -1.356 -0.974; C -1.397 -0.273 -1.861; C -1.741 0.927 -1.200; C -2.147 0.596 0.125; H -2.340 -1.400 1.133; H -1.411 -2.395 -1.198; H -1.036 -0.349 -2.874; H -1.693 1.917 -1.624; H -2.516 1.286 0.867; H 0.876 -0.092 -1.428"}}, {"species": "H", "name": "hydrogen atom", "formula": "H", "smiles": "[H]", "spin": "doublet", "⟨S²⟩_in_ωB97M-V": 0.75}], "run_times": ["search over shapes, conformers and spins, with the learned potential OrbMol-v2, 2 runs (22 to 23 atoms): 170 to 199 s each on 4 vCPUs (AMD EPYC).", "PBE0-D3(BJ) relaxations and vibrations, in the DFT code, 2 runs (22 to 23 atoms): 278 to 848 s each on 8 vCPUs (AMD EPYC, Intel Xeon).", "single points in four functionals, with PBE0's charges and bond orders, in the DFT code, 2 runs (22 to 23 atoms): 392 to 445 s each on 8 vCPUs (AMD EPYC).", "PBE0-D3(BJ) relaxations and vibrations, in the DFT code (1 atoms): 4 s on 4 vCPUs (Intel Xeon).", "single points in four functionals, with PBE0's charges and bond orders, in the DFT code (1 atoms): 7 s on 4 vCPUs (Intel Xeon).", "PBE0 single points without and with spin–orbit coupling, in the DFT code, 2 runs (22 to 23 atoms): 32 to 143 s each on 8 vCPUs (AMD EPYC, Intel Xeon).", "CCSD(T) in a triple-zeta basis, and MP2 in a quadruple-zeta one, in the DFT code, 2 runs (22 to 23 atoms): 34 to 146 s each on one H200.", "PBE0 single points without and with spin–orbit coupling, in the DFT code (1 atoms): 3 s on 4 vCPUs (AMD EPYC).", "CCSD(T) in a triple-zeta basis, and MP2 in a quadruple-zeta one, in the DFT code (1 atoms): 2 s on 4 vCPUs (AMD EPYC).", "PBE0-D3(BJ) single points of the two unrelaxed fragments, in the DFT code (22 atoms): 27 s on 8 vCPUs (Intel Xeon)."]}